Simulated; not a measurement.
{"formula": "Ti4Ru", "space_group": "R-3m", "property": "relaxed structure and formation energy", "method": {"name": "r²SCAN", "program": "dft", "known_error": "On alloys and other crystals with few anions or none in our tests, it missed measured formation enthalpies by 0.05 eV per atom and volumes by 1.5% on average. Its competing phases and elements may have used one too. Put on one zero, their energies agreed within 0.13 meV per atom in nine of ten, but about one magnetic run in fifty ended in another state."}, "notes": ["A learned potential took the relaxation's first steps, and DFT finished it. No distortion of lower symmetry was looked for, except any that an order of spins or orbitals brings, so the crystal may be unstable against one.", "The hull is built from a list of measured and predicted phases of these elements, in the same method. Most of those were relaxed by a learned potential and then loosely by DFT, which in a few left the potential's cell as it was.", "In our tests the cohesive energies of 22 transition metals missed by 0.4 eV per atom on average, and a compound carries its elements' errors in proportion.", "The states at the Fermi level are averaged over about 0.1 eV.", "A label such as Ti1 counts that element's sites, in the structure's order.", "The formation energy is relative to ω-Ti (lower in r²SCAN than its usual form) and hcp Ru."], "values": {"formation_energy_eV_per_atom": -0.348, "energy_above_hull_meV_per_atom": 0, "cohesive_energy_eV_per_atom": 5.35, "band_gap_eV": 0.0, "states_at_fermi_level_per_eV_per_atom": 0.86, "unenhanced_sommerfeld_coefficient_mJ_per_K2_per_mol_of_atoms": 2.02, "density_g_per_cm3": 6.1, "volume_Å3_per_atom": 15.93, "magnetic_order": "none", "dimensions_of_bonding": 3, "is_polar": false, "nearest_neighbours_Å": {"Ti–Ru": 2.52}, "neighbours": {"Ti1": "4 Ru (1 at 2.52 and 3 at 3.33 Å) and 10 Ti at 2.61 to 3.05 Å", "Ti2": "3 Ru at 2.72 Å and 11 Ti at 2.85 to 3.13 Å", "Ru": "14 Ti (2 at 2.52, 6 at 2.72 and 6 at 3.33 Å)"}, "lowest_mixture_of_other_formulas": [{"formula": "Ti2Ru", "space_group": "Cmcm", "share_of_atoms": 0.6, "formation_energy_eV_per_atom": -0.573, "structure_is_from": "OQMD"}, {"formula": "Ti", "share_of_atoms": 0.4}], "energy_above_that_mixture_meV_per_atom": -4}, "structure": {"cell": {"a": 4.46, "c": 13.868}, "sites": [["Ti", "6c", 0, 0, 0.1814], ["Ti", "6c", 0, 0, 0.3974], ["Ru", "3a", 0, 0, 0]], "relaxed_in": "r²SCAN", "before_relaxation": {"source": "a guess, made by putting other elements into another crystal's structure, and relaxing or resizing it with learned potentials", "space_group": "R-3m", "cell": {"a": 4.496, "c": 13.789}, "sites": [["Ti", "6c", 0, 0, 0.1807], ["Ti", "6c", 0, 0, 0.3959], ["Ru", "3a", 0, 0, 0]]}}, "notes_on_the_results": {"notes": ["Learned potentials relaxed some other structures of this formula and put them higher, and DFT didn't calculate them. The nearest is in space group Fmmm, and is estimated to lie about 230 meV per atom higher.", "The relaxed crystal is itself among the listed phases, one built by analogy with a form of V₄Ru.", "No lower state came from starting with parallel or opposed spins."]}, "run_times": {"relaxation_and_ground_state": ["The learned potential PET-MAD, first guess at the structure, which DFT may not use (5 atoms): 11 s on 4 vCPUs (AMD EPYC).", "r²SCAN single point, 10 runs: from 6 s (5 atoms, 448 k-points, light settings) to 22 s (10 atoms, 256 k-points, spin-polarised, light settings) on 4 vCPUs (AMD EPYC), summing to 1.7 min.", "r²SCAN single point, 2 runs (10 atoms, spin-polarised, light settings): 8 s (224 k-points) and 18 s (256 k-points) on 16 vCPUs (AMD EPYC).", "r²SCAN relaxation (5 atoms, 675 k-points, 6 steps): 13 s on 4 vCPUs (AMD EPYC).", "r²SCAN single point with band energies (5 atoms, 675 k-points, bands at 292 k-points): 20 s on 4 vCPUs (AMD EPYC).", "Together these used 17 vCPU-minutes."]}}